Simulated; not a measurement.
{"formula": "Sr3La3Si4", "space_group": "Amm2", "property": "Bader charges", "method": {"name": "r²SCAN, with Bader's analysis of the density", "program": "our DFT code", "known_error": "In our tests on over 100 crystals, our DFT code's and VASP's mean charges of an element differed by 0.01 e in the median, and by about 0.3 e at most, in perchlorates, where our DFT code's match a calculation with all the electrons."}, "notes": ["Sites are numbered by element in the order of the structure's list, and are given only where an element's atoms differ by 0.05 e or more.", "A Bader charge is not an oxidation state: in a salt it's usually smaller, and in an alloy it also counts how the atoms share the space.", "Our own script averages the atoms' charges, and gives any maximum of the density on a bond between two like atoms of a non-metal or metalloid to those atoms.", "Electrons between the atoms, as in an electride, count as an atom's unless the density has a maximum there."], "caution": "The crystal's structure or ground state is in some doubt; see the notes after the results.", "structure": {"cell": {"a": 4.603, "b": 11.262, "c": 11.482}, "sites": [["Sr", "2a", 0, 0, 0], ["Sr", "4e", 0.5, 0.2479, 0.0766], ["La", "2a", 0, 0, 0.6544], ["La", "4d", 0, 0.174, 0.328], ["Si", "2b", 0.5, 0, 0.2275], ["Si", "2b", 0.5, 0, 0.437], ["Si", "4e", 0.5, 0.1085, 0.8198]], "relaxed_in": "r²SCAN", "starting_structure": "a calculated one from the Alexandria database"}, "values": {"mean_charges_e": {"Sr": 1.16, "La": 1.11, "Si": -1.63}, "charges_of_unlike_sites_e": {"Sr1": 1.25, "Sr2": 1.12, "La1": 1.17, "La2": 1.08, "Si1": -1.65, "Si2": -1.6, "Si3": -1.65}, "mean_basin_volumes_Å3": {"Sr": 22.3, "La": 29.4, "Si": 34.5}, "electrons_outside_the_atoms_per_formula_unit": 0.29}, "ground_state": {"method": "r²SCAN", "program": "our DFT code", "energy_above_hull_meV_per_atom": 36, "magnetic_order": "antiferromagnetic"}, "notes_on_the_results": {"notes": ["The density has maxima away from the nuclei, whose 0.29 electrons per formula unit belong to no atom.", "The remaining notes are on the crystal's structure and ground state.", "Only some starts reach its moments, and DFT often gives such a metal moments that the real one lacks, so this one's may not be real."]}, "run_times": {"this_property": ["Our DFT code, r²SCAN single point with Bader charges (20 atoms, 144 k-points, spin-polarised): 9.4 min on 16 vCPUs (AMD EPYC)."]}}